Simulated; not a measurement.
{"formula": "Sr3CaIr8", "space_group": "R3m", "property": "magnetic ground state among collinear orders", "method": {"name": "r²SCAN", "program": "dft", "known_error": "On metals with no moment on V to Ni or in an f shell in our tests, it told rightly whether a magnet has a net moment or is an antiferromagnet in 4 of 7, gave moments to 7 of 18 that have no magnetic order, and made weak magnets' moments several times too large. Its competing phases and elements may have used any of our builds. Put on one zero, their energies agreed within 0.13 meV per atom in nine of ten, but about one magnetic run in fifty ended in another state."}, "notes": ["The moments are spins alone, and a site's is that within a sphere whose radius is about 0.4 of its atom's shortest bond.", "A label such as Ir3 counts that element's sites, in the structure's order.", "The values with spin–orbit coupling rest on a further run, with no atom moved and the spins started along c. All the others leave it out.", "The polarisation is averaged over about 0.1 eV."], "caution": "Some of these results are doubtful; see the notes after them.", "structure": {"cell": {"a": 5.417, "c": 26.524}, "sites": [["Sr", "3a", 0, 0, 0], ["Sr", "3a", 0, 0, 0.1253], ["Sr", "3a", 0, 0, 0.5001], ["Ca", "3a", 0, 0, 0.6247], ["Ir", "3a", 0, 0, 0.3123], ["Ir", "3a", 0, 0, 0.8125], ["Ir", "9b", 0.1655, 0.8345, 0.8972], ["Ir", "9b", 0.1681, 0.8319, 0.3945]], "relaxed_in": "r²SCAN", "starting_structure": "a calculated one from the Alexandria database"}, "values": {"magnetic_order": "ferromagnetic", "kind_of_order_is_decided_in_this_method": false, "net_moment_μB_per_formula_unit": 1.85, "magnetisation_T": 0.096, "site_moments_μB": {"Ir3": 0.24, "Ir1": 0.26, "Ir4": 0.25, "Ir2": 0.22}, "spin_polarisation_at_fermi_level_percent": 5, "with_spin_orbit": {"sizes_of_spin_moments_μB": {"Ir": 0.08}, "net_spin_moment_μB_per_formula_unit": 0.63}, "without_it_on_the_same_k_points": {"sizes_of_spin_moments_μB": {"Ir": 0.25}, "net_spin_moment_μB_per_formula_unit": 1.94}, "list_of_orders": [{"order": "parallel spins", "energy_meV_per_magnetic_atom": 0}, {"order": "no moments", "energy_meV_per_magnetic_atom": 4.9}]}, "ground_state": {"method": "r²SCAN", "program": "dft", "energy_above_hull_meV_per_atom": 50}, "notes_on_the_results": {"notes": ["By their coarse meshes of k-points, the list's energies can be several meV off.", "The crystal's relaxation began in space group Cm with 12 atoms in the primitive cell, and ended within 0.03 Å of the higher symmetry of space group R3m.", "The magnetic order is undecided, since the lowest states are too close to rank with confidence. One of them has no moments, and the values are for another. DFT often gives a metal weak moments that the real one lacks, so this one's may not be real.", "This is the lowest state found from seven collinear starts. The list's distances and energies, per Ir, are from rougher runs with fewer k-points, on the structure relaxed from parallel spins. With the two compared states relaxed and with the full k-points, the best other state lies within 0.1 meV per Ir of it.", "Spin–orbit coupling takes the ground state's density of states at the Fermi level from 0.64 to 0.95 per eV per atom. So large a change may come from a sharp peak, and is then unreliable."]}}